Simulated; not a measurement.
{"material": "amorphous Si₅₁Sr₃₄Al₁₅ oxide", "nominal_atomic_percent": {"Al": 5.8, "O": 61.32, "Si": 19.73, "Sr": 13.15}, "how_its_cells_were_made": "The learned potential PET-MAD-S 1.6 cooled 6 melts of about 102 atoms (starting temperature 4000 to 4200 K) at 87 to 93 K/ps, with its pressure corrected to DFT's, to 45% of their starting temperature, and then to 300 K in a few ps. VASP, in r²SCAN+rVV10 without spin, then relaxed each glass's atoms and volume at 0 K. Springs kept the hot anions from pairing. So fast a quench leaves more disorder than a real glass has, and the composition may really crystallise or unmix.", "cell": "Number 1 of 6. One cell's values scatter about the glass's.", "atoms_in_the_cell": {"Al": 6, "O": 62, "Si": 20, "Sr": 13}, "structure": {"method": "A learned potential's quench, last relaxed in r²SCAN+rVV10 by our DFT code.", "cubic_cell_side_angstrom": 11.226, "positions_angstrom": {"Al": [[1.92, 0.39, 0.46], [7.22, 11.14, 7.52], [4.41, 4.24, 10.93], [3.76, 10.17, 5.14], [0.63, 6.83, 8.19], [8.71, 9.64, 9.48]], "O": [[5.42, 10.36, 4.58], [9.2, 11.15, 10.21], [3.48, 6.15, 7.04], [10.1, 6.53, 0.93], [3.68, 0.42, 0.47], [5.68, 3.19, 0.22], [4.56, 5.9, 0.23], [7.39, 10.03, 2.74], [6.31, 6.07, 2.01], [8.93, 4.55, 9.16], [1.56, 8.06, 7.24], [8.25, 5.51, 6.03], [1.42, 1.8, 1.51], [2.58, 9.28, 4.09], [3.07, 0.42, 4.03], [1.33, 7.7, 2.44], [7.18, 5.88, 10.66], [0.1, 3.96, 8.08], [3.99, 8.54, 6.08], [1.16, 4.35, 2.33], [0.8, 1.72, 7.0], [0.38, 8.44, 0.14], [3.89, 4.59, 9.29], [5.18, 1.37, 2.6], [1.55, 0.46, 10.01], [8.99, 8.46, 10.72], [9.37, 4.24, 3.45], [4.6, 7.34, 9.0], [6.23, 0.55, 0.38], [2.03, 6.3, 9.16], [0.1, 4.24, 10.65], [9.78, 9.46, 8.05], [6.47, 5.05, 8.21], [10.1, 2.3, 9.68], [10.72, 6.31, 6.92], [2.24, 6.86, 4.88], [3.83, 7.1, 2.8], [8.56, 1.05, 7.86], [7.94, 2.43, 1.3], [2.95, 3.67, 0.51], [7.88, 2.42, 4.67], [8.29, 6.9, 8.26], [6.2, 8.11, 0.42], [4.92, 10.01, 2.02], [1.13, 4.07, 5.63], [10.45, 9.34, 2.54], [4.75, 2.08, 5.12], [5.93, 1.01, 7.19], [9.02, 7.98, 5.95], [7.93, 10.23, 6.21], [3.25, 2.97, 3.16], [10.28, 1.79, 3.67], [7.08, 9.96, 8.83], [3.55, 11.21, 6.58], [7.5, 2.04, 9.91], [3.74, 2.56, 7.4], [6.08, 8.03, 3.66], [10.51, 10.26, 5.63], [9.95, 3.19, 5.95], [1.45, 10.31, 1.55], [5.35, 5.55, 4.41], [10.78, 6.89, 9.54]], "Si": [[3.61, 6.11, 8.76], [0.24, 3.16, 6.6], [2.55, 7.8, 3.53], [6.86, 2.08, 0.18], [5.95, 9.64, 3.25], [2.8, 7.51, 6.35], [4.43, 1.35, 6.66], [4.97, 0.28, 1.38], [0.51, 9.01, 1.67], [8.87, 1.28, 9.44], [9.38, 9.5, 6.47], [7.65, 5.61, 9.12], [9.41, 2.94, 4.41], [2.19, 3.2, 1.88], [9.13, 6.57, 6.82], [4.03, 1.63, 3.73], [10.29, 7.51, 10.91], [6.02, 6.55, 0.38], [5.34, 6.64, 3.25], [10.4, 3.89, 9.42]], "Sr": [[5.08, 9.46, 10.1], [0.72, 0.01, 3.84], [2.09, 2.67, 9.17], [3.45, 4.23, 5.52], [10.29, 3.09, 1.39], [6.1, 7.04, 6.64], [0.82, 10.75, 7.89], [6.79, 3.74, 2.97], [11.18, 5.65, 4.25], [8.36, 8.06, 1.9], [7.51, 3.23, 7.01], [1.49, 5.95, 0.39], [8.56, 0.12, 4.14]]}}, "density": {"method": "The volume that VASP's r²SCAN+rVV10 gave after the learned potential's quench.", "known_error": "It was 4% from the measured density (root mean square) in 45 oxide glasses and dense films.", "g_per_cm3": 3.35}, "thermal_conductivity": {"method": "Calculated by the harmonic theory of Allen and Feldman, in r²SCAN+rVV10 without spin, by our plane-wave PAW DFT code. That relaxed the cell's atoms again at its volume, to 0.003 eV/Å, and found its force constants by perturbation theory, at 500 eV and Γ. They were interpolated to 4×4×4 wavevectors, with the long-ranged forces of the Born charges. A mode's diffusivity sums its couplings to the others by the heat flux, and we gave that sum's delta function a Gaussian's standard deviation of 1.3 meV, which is four spacings of the lower half of the modes. The modes have Bose–Einstein statistics, and the structure is frozen at every temperature. Anharmonicity, the long free paths of sound waves, any electrons' heat and a film's interfaces are left out.", "known_error": "It usually reads low, and it failed its check on films. For about 55 bulk oxide glasses at room temperature, it gave a median 0.8 of the measured value, and 0.65 to 1.1 for eight in ten. About a quarter of those were measured as diffusivities, which we multiplied by our own heat capacities. For 19 oxide and nitride films the median was 0.8 too, but that range was 0.5 to 1.6, and it predicted the changes between one laboratory's films no better than assuming none. In–Zn and In–Ga–Zn oxides read 0.45 to 0.75, and no oxide of Hf or Zr could be checked. Other temperatures are nearly unchecked, and the cold values can be much lower still, as Si₃N₄'s was at 100 K.", "cautions": ["Some of these results are doubtful; see the notes after them."], "at_300_k_w_per_m_k": 0.658, "along_x_y_and_z_at_300_k_w_per_m_k": [0.631, 0.668, 0.675], "by_temperature_w_per_m_k": {"100 K": 0.366, "150 K": 0.48, "200 K": 0.558, "250 K": 0.615, "300 K": 0.658, "400 K": 0.718, "500 K": 0.755, "600 K": 0.78}, "notes_on_the_results": {"cautions": ["In this cell, some interpolated modes away from Γ are imaginary, and are left out."]}}, "dielectric_response": {"method": "Perturbation theory in r²SCAN+rVV10 by our DFT code, on a shifted 2×2×2 mesh, with the ions' part from the harmonic modes at Γ. One soft mode can dominate that part in a cell.", "known_error": "These weren't themselves checked against measurements. In 356 oxide cells both constants were a median 2% above those of a method in VASP, whose static constant erred by about 25% against measured oxides. That one was 1.6 to 1.8 times too high for five of nine films with much La or Zr, and only 0.4 to 0.6 of the four highest measured constants, those of Nb₂O₅, SrTa₂O₆, LaLuO₃ and a bismuth borate.", "electronic_dielectric_constant": 2.62, "static_dielectric_constant": 9.29, "mean_born_charges_e": {"Al": 2.69, "O": -1.75, "Si": 3.04, "Sr": 2.44}}, "run_times": ["r²SCAN+rVV10 relaxation, perturbation theory with a field and Allen–Feldman sums in our DFT code (101 atoms): 427 s on 16 vCPUs (AMD EPYC)."]}